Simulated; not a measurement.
{"formula": "FeRu5Ga4", "space_group": "P4/mmm", "property": "band gap", "method": {"name": "HSE06, without phonons or spin–orbit coupling", "program": "dft", "known_error": "In our tests HSE06 closed several narrow gaps, of up to 0.3 eV, and an optical one of 0.75 eV. A zero can also be false where the real crystal has a lower symmetry."}, "notes": ["The remaining notes are on the crystal's structure and ground state.", "r²SCAN puts the magnetic metals Cr, Fe and Co too low in energy beside many of their compounds, so one that has been made can seem unstable, most of all where that element is among its competing phases.", "r²SCAN can give a metal moments that are too large, or that the real one lacks, and can choose the wrong order."], "values": {"band_gap_eV": 0.0}, "structure": {"cell": {"a": 2.99, "c": 14.953}, "sites": [["Fe", "1a", 0, 0, 0], ["Ru", "1d", 0.5, 0.5, 0.5], ["Ru", "2h", 0.5, 0.5, 0.0973], ["Ru", "2h", 0.5, 0.5, 0.2985], ["Ga", "2g", 0, 0, 0.1991], ["Ga", "2g", 0, 0, 0.3995]], "relaxed_in": "r²SCAN", "starting_structure": "a calculated one from the Alexandria database"}, "ground_state": {"method": "r²SCAN", "program": "dft", "energy_above_hull_meV_per_atom": 24, "band_gap_eV": 0.0, "magnetic_order": "antiferromagnetic"}, "run_times": {"this_property": ["HSE06 single point with band energies (40 atoms, 8 k-points, bands at 10 k-points, spin-polarised): 2.0 min on 32 vCPUs (AMD EPYC).", "HSE06 single point (40 atoms, 8 k-points, spin-polarised): 1.9 min on 16 vCPUs (AMD EPYC).", "Together these used 95 vCPU-minutes."]}}